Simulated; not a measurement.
{"step": "(Cp)* → cyclo[CCHCHCHCH]* + H*", "abbreviations": {"Cp": "cyclopentadienyl, C5H5"}, "face": "Al₃Ta(110)", "about": "Part of a network of reactions for the thermal atomic layer deposition of Al3Ta on itself. The slab was cut from the crystal at rev-vdW-DF2's lattice (a = 3.846, c = 8.550 Å), and is 8.1 Å thick, with its lowest 57% of atoms held and Al outermost. In rev-vdW-DF2 it had the lowest surface energy of 23 endings of 9 low-index faces that aren't polar, each in its smallest cell, at chemical potentials midway between those of the film's equilibria with its two neighbouring solids. In rev-vdW-DF2's tests of this slab with Cl, CO and an adatom, a finer k-mesh than the energies' moved an energy of adsorption by up to 0.01 eV (0.7%), a wider cell (where the site was the same) by 0.01 eV (0.6%), and more held layers by 0.04 eV (2.3%), where the percentages are of those energies' mean size.", "method": "Plane-wave PAW DFT in our DFT code. rev-vdW-DF2 made the structures and vibrations, from starts that learned potentials proposed, and r²SCAN+rVV10, optB88-vdW and RPBE are single points on those structures. optB88-vdW is close kin to rev-vdW-DF2, so their agreement shows little, and RPBE has no dispersion, so it binds large fragments too weakly. A star marks what is adsorbed. Each fragment is alone in its cell on a clean face, where a film that grows is crowded and rough. Energies are electronic, with no zero-point energy unless they say so. The slab is Al66Ta18, with its lowest 48 atoms held, in a cell of 1.40 nm² by 27.5 Å, with a dipole correction. Its k-mesh is 2×2 shifted for structures and 3×3 for energies, which are extrapolated from a Gaussian smearing of 0.2 eV. Each energy had a search for lower electronic states. rev-vdW-DF2's also tested for a magnet, and the other methods have spin only where it found one. Wavenumbers are with the slab held still, so by the reduced mass the stretch of a bond to one of its atoms is too low, by up to about half where that atom is much the lighter. Reactants and products are each at their lowest found, and apart, from runs that aren't among those timed here. Atoms count as bonded within 1.22 times the sum of their covalent radii plus 0.1 Å, and hollows of different stacking aren't told apart.", "search": "The learned potential PET-MAD began 18 scans and 40 guesses with the bonds half made, and refined the lowest, which it also tried at 24 other places. Another learned potential climbed from 32 copies of the lowest tops. DFT tried 2 of the lowest paths, and a lower one may exist. Moves between sites and conformers are taken to be faster than the step. One calculator jumped between all these structures, which is the likely cause of any warning on its trajectory's energy.", "known_errors": ["Against 15 barriers of small molecules on Ru, Rh, Ir and NiAl, derived from measurements (three are those of functionals that match molecular beams, one of them RPBE), the mean absolute error was 0.41 eV (46% of the mean size) in rev-vdW-DF2, 0.50 (55%) in r²SCAN+rVV10, 0.35 (39%) in optB88-vdW and 0.16 (18%) in RPBE. On average rev-vdW-DF2 put the 7 from the gas 0.56 eV (77%) too low, the 5 splittings on the surface 0.29 eV (31%) too low and the 3 recombinations 0.28 eV (22%) too high. In rev-vdW-DF2, 29 differences between them of over 0.2 eV (0.87 on average) were 58% off, and 86% had the right sign. So rev-vdW-DF2 missed our pass mark (0.2 eV and 25%, with differences under 50% off and 85% right in sign). RPBE met it. Trends between faces are barely tested. No measured case had a halogen, a precursor or a large ligand, or was on Mo or a silicide.", "A random 162 steps were searched again on PET-MAD alone, about three times as hard and from another seed. In rev-vdW-DF2 its top was over 0.1 eV lower (about 14% of a typical barrier) in 24, and that much higher in 11. Only 10 of the lower ones were converged saddles that lead to the products, and those were at most 0.5 eV lower.", "As a test of the program alone, VASP made r²SCAN+rVV10 single points on the same structures for 1099 steps of smaller fragments without spin. Its barriers differed from our DFT code's by a mean 0.004 eV (0.6% of their mean size), and by at most 0.03."], "outcome": "The top is a saddle that was converged on DFT's forces, with a negative curvature along its mode. DFT relaxations from its two sides gave the structures before and after it. Those could stop at 0.05 eV/Å, so either may be a shelf and no true minimum.", "top_above_the_reactants_eV": {"rev-vdW-DF2": 1.55, "r²SCAN+rVV10": 1.54, "optB88-vdW": 1.66, "RPBE": 1.75, "range": "0.21 eV, 13% of their mean size (0.12 eV without RPBE)"}, "reaction_energy_eV": {"rev-vdW-DF2": 0.9, "r²SCAN+rVV10": 0.96, "optB88-vdW": 0.85, "RPBE": 0.92, "range": "0.11 eV, 12% of their mean size (0.11 eV without RPBE)", "signs": "agree"}, "rates": {"about": "By transition-state theory, at kT/h over the highest in free energy of the top and the two sides, with no tunnelling, diffusion or count of equivalent paths. Where two fragments meet, a constant is per site, and is to be multiplied by both coverages. The adsorbate's atoms vibrate harmonically on a rigid slab, with imaginary modes and those under 50 cm⁻¹ raised to that, which understates the entropy of what is loosely bound.", "°C": [200, 300, 400], "forward": {"rev-vdW-DF2_zero_point_change_to_the_top_eV": -0.2, "rev-vdW-DF2_prefactor_over_the_top_at_300_°C_per_s": "1.6e+12", "log10_rate_constant_per_s": {"rev-vdW-DF2": [-2.2, 0.4, 2.2], "r²SCAN+rVV10": [-2.1, 0.5, 2.3], "optB88-vdW": [-3.4, -0.6, 1.4], "RPBE": [-4.3, -1.4, 0.7], "range": [2.2, 1.9, 1.6], "range_without_RPBE": [1.3, 1.1, 0.9]}}, "backward": {"rev-vdW-DF2_zero_point_change_to_the_top_eV": -0.05, "rev-vdW-DF2_prefactor_over_the_top_at_300_°C_per_s": "4.2e+12", "log10_rate_constant_per_s": {"rev-vdW-DF2": [6.2, 7.4, 8.2], "r²SCAN+rVV10": [7.0, 8.0, 8.8], "optB88-vdW": [4.5, 6.0, 7.0], "RPBE": [4.3, 5.8, 6.8], "range": [2.7, 2.2, 2.0], "range_without_RPBE": [2.5, 2.0, 1.8]}}}, "in_rev-vdW-DF2": {"apart": {"(Cp)*": "C to 1 Al (×2)", "cyclo[CCHCHCHCH]*": "C to 2 Al; C to 1 Al", "H*": "H to 2 Al"}, "along_the_path": {"before": {"eV_against_the_top_on_the_structures_mesh": -1.48, "parting_C9–H10_Å": 1.09, "bonded": "C to 1 Al (×2)"}, "top": {"eV_against_the_top_on_the_structures_mesh": 0.0, "parting_C9–H10_Å": 1.59, "bonded": "C to 1 Al (×2); C to 2 Al and 1 Ta; H to 1 Ta"}, "after": {"eV_against_the_top_on_the_structures_mesh": -0.18, "parting_C9–H10_Å": 2.22, "bonded": "C to 1 Al (×2); C to 2 Al and 1 Ta; H to 2 Al and 1 Ta"}}, "at_the_top": {"bonds_to_the_slab_Å": {"C1–Al(s)": [2.16], "C7–Al(s)": [2.15], "C9–Al(s)": [2.29, 2.3], "C9–Ta(s)": [2.38], "H10–Ta(s)": [1.91]}, "own_bonds_Å": {"C1–C3": 1.44, "C3–C5": 1.38, "C5–C7": 1.44, "C1–C9": 1.46, "C7–C9": 1.46}, "bader_charge_e": -1.88, "bader_charges_e": {"C1": -0.4, "C3": -0.04, "C5": -0.04, "C7": -0.4, "C9": -0.69}, "work_function_eV": {"clean": 4.01, "with_it": 3.87}, "d_band_centre_of_the_bonded_atoms_when_clean_eV": 0.47, "largest_move_of_a_slab_atom_Å": 0.14, "wavenumbers_cm-1": "871i 94 105 201 202 212 316 457 583 600 649 680 742 808 820 882 961 1016 1040 1089 1119 1249 1276 1371 1386 1457 3038 3039 3115 3133", "structure_Å": "C1 0.00 0.00 1.93; H2 0.97 -0.48 1.81; C3 -0.46 0.57 3.16; H4 0.19 0.91 3.97; C5 -1.84 0.57 3.16; H6 -2.48 0.92 3.97; C7 -2.30 0.01 1.93; H8 -3.28 -0.47 1.82; C9 -1.15 -0.39 1.11; H10 -1.18 -1.89 0.62; Al(s) 0.28 1.07 0.07; Al(s) -2.59 1.07 0.07; Ta(s) -1.16 -1.16 -1.14"}}, "run_times": ["a search for a fragment's poses with the learned potential PET-MAD (94 atoms): 607 s on 16 vCPUs (AMD EPYC).", "a search for a step's saddles with the learned potential PET-MAD (94 atoms): 1,846 s on 16 vCPUs (Intel Xeon).", "rev-vdW-DF2 search for a saddle and its ends in our DFT code, with the learned potential PET-MAD choosing the steps (94 atoms): 2,502 s on 16 vCPUs (Intel Xeon).", "rev-vdW-DF2 relaxation of a slab in our DFT code (84 atoms): 35 s on 16 vCPUs (AMD EPYC).", "rev-vdW-DF2 single point on a slab in our DFT code, with a search for lower electronic states, 3 runs (84 to 94 atoms): 17 to 432 s each on 16 vCPUs (AMD EPYC).", "r²SCAN+rVV10 single point on a slab in our DFT code, with a search for lower electronic states, 2 runs (84 to 94 atoms): 101 to 142 s each on 16 vCPUs (AMD EPYC).", "optB88-vdW single point on a slab in our DFT code, with a search for lower electronic states, 2 runs (84 to 94 atoms): 38 to 49 s each on 16 vCPUs (AMD EPYC).", "RPBE single point on a slab in our DFT code, with a search for lower electronic states, 2 runs (84 to 94 atoms): 40 to 43 s each on 16 vCPUs (AMD EPYC).", "searches for saddles and their ends with a learned potential, and not DFT (94 atoms): 19 s on one shared H100.", "rev-vdW-DF2 force constants of an adsorbate by finite differences in our DFT code, 2 runs (94 atoms): 484 to 823 s each on 16 vCPUs (AMD EPYC, Intel Xeon)."]}